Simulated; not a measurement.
{"formula": "CaCd5Cl12", "space_group": "C2/m", "property": "band gap", "method": {"name": "HSE06, without phonons or spin–orbit coupling, but for the values that name the coupling", "program": "dft"}, "notes": ["Whether the gap is direct is left open, since the calculated cell is nearly 3 copies of a smaller one, whose bands it folds together."], "values": {"band_gap_eV": 5.09, "gap_type": null, "least_direct_gap_eV": null, "band_gap_with_spin_orbit_eV": 5.09}, "structure": {"cell": {"a": 6.696, "b": 11.598, "c": 11.842, "beta": 100.87}, "sites": [["Ca", "2a", 0, 0, 0], ["Cd", "2d", 0, 0.5, 0.5], ["Cd", "4g", 0, 0.3333, 0], ["Cd", "4h", 0, 0.1667, 0.5], ["Cl", "4i", 0.1254, 0, 0.3774], ["Cl", "4i", 0.3023, 0, 0.8748], ["Cl", "8j", 0.1263, 0.3335, 0.3784], ["Cl", "8j", 0.2137, 0.172, 0.1252]], "relaxed_in": "r²SCAN+rVV10", "starting_structure": "a calculated one from the Alexandria database"}, "ground_state": {"method": "r²SCAN+rVV10", "program": "dft", "energy_above_hull_meV_per_atom": 11, "band_gap_eV": 4.29, "magnetic_order": "none"}, "notes_on_the_results": {"notes": ["Spin–orbit coupling doesn't change the gap in r²SCAN on this structure, and so is taken not to change HSE06's."], "on_the_method": {"known_error": "In our tests on ten ionic halides to which it gave 4 to 6 eV, HSE06 was 1.1 to 2.6 eV narrower than the measured band gap."}}, "run_times": {"this_property": ["HSE06 single point with band energies (18 atoms, 12 k-points, bands at 7 k-points): 36 s on 16 vCPUs (Intel Xeon).", "r²SCAN single point (18 atoms, 24 k-points): 23 s on 4 vCPUs (Intel Xeon).", "r²SCAN single point (18 atoms, 108 k-points): 16 s on 16 vCPUs (Intel Xeon).", "r²SCAN single point with band energies, 2 runs (18 atoms, 24 k-points): 20 s (bands at 76 k-points) and 22 s (bands at 46 k-points) on 16 vCPUs (Intel Xeon).", "r²SCAN+SOC single point with band energies (18 atoms, 24 k-points, with a search for the band edges over many further k-points): 42 s on 16 vCPUs (Intel Xeon).", "Together these used 38 vCPU-minutes.", "Of these, the runs added for a study of the band edges with spin–orbit coupling (methods run: r²SCAN, r²SCAN+SOC) used 28 vCPU-minutes.", "A calculation may also rest on runs that weren't added for it."]}}